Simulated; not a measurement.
{"formula": "RbCaPO4", "space_group": "P2_1/m", "property": "refractive index and optical absorption", "method": {"name": "r²SCAN by independent particles, moved to HSE06's gap, without excitons, local fields, phonons or spin–orbit coupling", "program": "dft", "known_error": "In our tests on 54 crystals with direct gaps over 1.2 eV, it missed the refractive index measured below the gap by 3% on average, while Abbe numbers were about a quarter too high, and absorption near the edge was often only half the measured."}, "notes": ["The onsets share the error of HSE06's gap. In our tests on 19 crystals other than halides to which it gave over 6 eV, HSE06 missed the measured gap, mostly an edge of absorption, by 0.65 eV on average, and was usually too narrow.", "The remaining notes are on the crystal's structure and ground state.", "The gap in r²SCAN is typically 20 to 30% too narrow, by our tests."], "structure": {"cell": {"a": 5.566, "b": 5.644, "c": 7.438, "beta": 107.2}, "sites": [["Rb", "2e", 0.1965, 0.25, 0.4316], ["Ca", "2e", 0.278, 0.25, 0.9596], ["P", "2e", 0.7292, 0.25, 0.835], ["O", "2e", 0.897, 0.25, 0.7037], ["O", "2e", 0.9001, 0.25, 0.041], ["O", "4f", 0.4473, 0.5315, 0.1955]], "relaxed_in": "r²SCAN", "starting_structure": "a calculated one from the Alexandria database"}, "values": {"refractive_index_at_long_wavelengths": 1.58, "electronic_permittivity": 2.51, "refractive_index_at_589_nm": 1.6, "refractive_index_at_589_nm_by_polarisation": {"along b": 1.59, "at 28° from c": 1.59, "at 11° from a": 1.61}, "birefringence_at_long_wavelengths": 0.023, "birefringence_at_589_nm": 0.024, "abbe_number": 72, "onset_of_direct_absorption_at_1_per_μm_eV": 7.56, "onset_above_band_gap_eV": 0.8, "onset_of_direct_absorption_at_10_per_μm_eV": 8.32, "direct_absorption_at_589_nm_per_μm": 0, "efficiency_of_an_ideal_solar_cell_0.5_μm_thick_by_direct_absorption_percent": 0.0}, "ground_state": {"method": "r²SCAN", "program": "dft", "energy_above_hull_meV_per_atom": 0, "magnetic_order": "none"}, "notes_on_the_results": {"notes": ["Every transition is moved up by 1.00 eV, which makes the least direct gap 6.76 eV, as in HSE06. That is also its band gap.", "The transition across r²SCAN's least direct gap, at Γ, is weak: its Kane energy 2|p|²/m is 0.27 eV, as a mean over polarisations. The first transition at that point whose mean Kane energy is 1 eV or more lies 1.21 eV higher.", "Direct absorption that is under 1 per μm, but can still matter in a thick piece, begins at the least direct gap of 6.76 eV.", "Some polarisation reaches 1 per μm at 7.05 eV, and at 8.06 eV all of them do, a spread of 1.02 eV. The first polarisation lies along b and the last along a, 90° apart.", "Up to 14 eV, the mean ε₂, smoothed by 0.1 eV, has peaks of 2.6 at 9.6 eV, 2.8 at 10.8 eV and 2.1 at 13.0 eV."]}, "run_times": {"this_property": ["HSE06 single point with band energies (14 atoms, 24 k-points, bands at 5 k-points): 11 s on 16 vCPUs (AMD EPYC 9R45).", "r²SCAN single point with independent-particle optics (14 atoms, 72 k-points, 36-point k-mesh for the optics, 108 bands, k·p interpolation between the k-points): 53 s on 4 vCPUs (Intel Xeon).", "r²SCAN single point with independent-particle optics (14 atoms, 72 k-points, 1 k-point for the optics, 42 empty bands): 56 s on 4 vCPUs (Intel Xeon).", "Together these used 10 vCPU-minutes."]}}